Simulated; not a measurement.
{"material": "amorphous Al₅₆Ti₃₈Si₆ oxide", "family": "amorphous high-κ oxides", "design": {"base": "Al", "second": "Ti", "second_percent": 38, "third": "Si", "third_percent": 6, "fourth": null, "fourth_percent": 0, "nitrogen": 0}, "nominal_atomic_percent": {"Al": 20.59, "O": 63.24, "Si": 2.21, "Ti": 13.97}, "method": "One cell of this glass, which learned potentials quenched from the melt and DFT then relaxed. One cell's values scatter about the glass's. Springs kept the hot anions from pairing. So fast a quench leaves more disorder than a real glass has, and the composition may really crystallise or unmix. VASP then calculated the cells in r²SCAN+rVV10 at one k-point, without spin. A cell counts as relaxed if no force is over 0.15 eV/Å. A learned potential proposes how the ions follow a strain or a field, and directions in which it slides are pinned. That can leave one cell's modulus a fifth too high. The moduli are Voigt's averages, an upper bound. Neighbours are counted within 1.32 times the cation's usual distance to its three nearest anions, and their means are over the cations. The mean bond length averages each kind of bond's median. The formation energy is from the elements' crystals and molecules, whose runs had their own cutoff and k-meshes, with no correction. The electrons' responses are plain r²SCAN's. The spectrum is of independent electrons on a finer mesh, with the empty bands raised by HSE06's shift. Tauc's line is fitted where α is 30,000 to 200,000 per cm, and no gap is given where it ends well below the cells' lowest transitions. The index is at 633 nm, from ε∞ in a finite field, with that spectrum's dispersion.", "check_against_measurements": {"summary": "Against measurements on dense films and bulk glasses of oxides and oxynitrides, this method's mean error, and its root-mean-square error in a change, were: density 1% low and 5% (45 cases); Young's modulus 18% low and 21% (29 cases); index 1% high and 3% (34 cases); dielectric constant κ 3% low and 37% (76 cases); Tauc gap 13% low and 23% (31 cases, and 1 with no value). Over amorphous materials of all sorts, they were 1% high and 2% for 50 bond lengths, and 1% high and 13% for 53 coordination numbers. No formation energy or thermal conductivity was compared.", "properties": {"density": {"bar": "met", "least_change_taken_as_resolved": "12%"}, "Young's modulus": {"bar": "missed, with an error in a change of 21% (23% among films), against a bar of 11% and 64% for predicting no change", "least_change_taken_as_resolved": "26%"}, "refractive index": {"bar": "missed, with an error in a change of 4.1% among films, against a bar of 3.5% and 19% for predicting no change", "least_change_taken_as_resolved": "7%"}, "dielectric constant κ": {"bar": "missed, with an error in a change of 37% (45% among films), against a bar of 15% and 90% for predicting no change", "least_change_taken_as_resolved": "57%"}, "Tauc gap": {"bar": "missed, with an error in a change of 23%, against a bar of 9% and 39% for predicting no change", "least_change_taken_as_resolved": "26%"}, "mean bond length": {"bar": "missed, with an error in a change of 2.7% among films, against a bar of 2% and 22% for predicting no change", "least_change_taken_as_resolved": "4%"}, "mean coordination number": {"bar": "missed, with an error in a change of 13% (15% among films), against a bar of 10% and 69% for predicting no change", "least_change_taken_as_resolved": "17%"}}}, "atoms_in_the_cell": {"Al": 20, "O": 62, "Si": 2, "Ti": 14}, "density_g_per_cm3": 3.492, "youngs_modulus_gpa": 160.434, "mean_coordination": 5.056, "mean_bond_length_angstrom": 1.869, "formation_energy_ev_per_atom": -3.244, "static_dielectric_constant": 13.103, "refractive_index": 1.972, "tauc_gap_ev": 4.369, "bulk_modulus_gpa": 124.051, "shear_modulus_gpa": 62.453, "electronic_dielectric_constant": 3.742, "hse06_gap_between_levels_at_gamma_ev": 4.259, "failures": [], "structure_from_the_learned_potential": {"cubic_cell_side_angstrom": 10.23, "positions_angstrom": {"Al": [[3.505, 7.946, 4.296], [3.752, 9.514, 0.196], [4.268, 8.188, 7.097], [10.114, 7.627, 7.658], [9.913, 2.353, 3.777], [2.189, 7.2, 2.068], [6.451, 5.874, 7.01], [2.416, 2.432, 4.301], [9.861, 1.385, 0.875], [2.526, 7.46, 9.202], [10.011, 9.068, 0.055], [1.617, 10.076, 2.899], [8.523, 3.984, 1.253], [9.417, 9.595, 5.067], [2.821, 1.653, 8.337], [6.734, 8.646, 0.225], [3.576, 4.684, 2.301], [6.615, 8.661, 4.217], [5.065, 10.2, 2.577], [2.581, 1.671, 1.209]], "O": [[7.164, 7.211, 3.356], [5.127, 4.986, 1.447], [3.671, 3.07, 1.303], [6.48, 1.949, 5.345], [9.436, 8.711, 3.554], [3.223, 6.75, 7.661], [5.372, 9.422, 1.013], [3.389, 6.364, 3.163], [9.522, 3.518, 7.072], [5.469, 1.723, 2.695], [8.515, 8.109, 8.097], [2.322, 5.664, 9.513], [4.354, 1.989, 7.545], [1.613, 1.702, 2.871], [4.883, 8.933, 3.825], [4.961, 5.022, 9.106], [9.261, 0.339, 9.736], [2.857, 7.962, 0.664], [0.64, 10.011, 1.338], [7.335, 2.827, 8.014], [5.964, 7.505, 7.432], [6.223, 7.039, 0.088], [3.718, 8.809, 8.754], [6.762, 9.774, 9.108], [8.977, 1.108, 4.962], [9.88, 4.711, 10.048], [6.9, 10.122, 3.239], [2.883, 8.786, 5.908], [1.095, 2.371, 0.445], [5.042, 4.808, 6.669], [7.732, 5.513, 8.134], [7.769, 8.904, 5.552], [8.681, 2.572, 0.037], [0.388, 6.98, 1.937], [0.244, 8.898, 6.435], [7.211, 3.306, 2.327], [6.127, 1.835, 10.223], [0.298, 6.01, 7.19], [0.871, 2.956, 4.972], [2.32, 3.388, 8.628], [8.036, 0.664, 7.307], [3.305, 0.16, 1.998], [0.784, 8.101, 9.139], [3.555, 1.284, 4.937], [2.551, 4.641, 6.251], [1.848, 0.682, 7.243], [1.026, 0.065, 4.675], [4.432, 6.955, 5.428], [2.138, 8.453, 3.304], [8.641, 5.543, 2.407], [7.184, 4.519, 0.147], [0.407, 5.559, 4.506], [8.448, 8.439, 0.823], [5.32, 9.682, 6.551], [8.376, 3.348, 4.487], [7.496, 5.74, 5.586], [3.08, 0.87, 9.887], [3.26, 3.893, 3.857], [9.996, 3.574, 2.353], [1.913, 5.023, 1.661], [5.624, 4.737, 4.05], [9.0, 1.386, 2.501]], "Si": [[5.887, 5.516, 0.1], [1.636, 9.806, 6.118]], "Ti": [[8.154, 2.274, 6.299], [8.782, 7.559, 2.436], [7.311, 1.722, 3.477], [4.914, 1.181, 6.095], [0.324, 5.247, 2.765], [7.625, 1.262, 9.151], [8.565, 4.124, 8.663], [3.458, 4.946, 8.028], [7.165, 9.002, 7.375], [1.386, 4.192, 10.152], [7.348, 5.108, 3.983], [4.141, 5.17, 5.096], [5.626, 2.933, 1.26], [0.684, 4.637, 6.091]]}}, "structure_relaxed_by_dft": {"cubic_cell_side_angstrom": 10.24, "positions_angstrom": {"Al": [[3.51, 7.958, 4.304], [3.749, 9.523, 0.192], [4.267, 8.202, 7.111], [10.113, 7.641, 7.667], [9.921, 2.354, 3.796], [2.194, 7.204, 2.072], [6.468, 5.897, 6.991], [2.423, 2.435, 4.299], [9.863, 1.381, 0.881], [2.526, 7.461, 9.209], [10.011, 9.07, 0.062], [1.617, 10.082, 2.904], [8.537, 3.991, 1.251], [9.422, 9.602, 5.08], [2.828, 1.656, 8.342], [6.734, 8.645, 0.223], [3.585, 4.685, 2.302], [6.635, 8.672, 4.195], [5.063, 10.209, 2.574], [2.58, 1.671, 1.21]], "O": [[7.168, 7.215, 3.331], [5.148, 4.987, 1.464], [3.67, 3.075, 1.306], [6.493, 1.941, 5.337], [9.437, 8.705, 3.571], [3.247, 6.751, 7.685], [5.374, 9.433, 1.008], [3.388, 6.362, 3.167], [9.54, 3.524, 7.079], [5.472, 1.724, 2.696], [8.511, 8.11, 8.09], [2.312, 5.661, 9.509], [4.355, 2.008, 7.543], [1.617, 1.697, 2.876], [4.895, 8.943, 3.828], [4.959, 4.973, 9.141], [9.254, 0.329, 9.758], [2.859, 7.963, 0.663], [0.628, 10.013, 1.348], [7.356, 2.847, 8.02], [5.965, 7.522, 7.421], [6.184, 7.051, 0.062], [3.707, 8.824, 8.761], [6.776, 9.782, 9.119], [9.001, 1.112, 4.99], [9.893, 4.712, 10.07], [6.907, 10.136, 3.221], [2.883, 8.79, 5.916], [1.086, 2.369, 0.461], [5.05, 4.835, 6.677], [7.744, 5.534, 8.118], [7.762, 8.93, 5.545], [8.684, 2.571, 0.053], [0.396, 6.967, 1.949], [0.241, 8.913, 6.451], [7.213, 3.316, 2.324], [6.14, 1.852, 10.227], [0.307, 6.03, 7.193], [0.884, 2.974, 4.971], [2.315, 3.384, 8.634], [8.029, 0.671, 7.319], [3.307, 0.158, 1.994], [0.773, 8.105, 9.152], [3.562, 1.286, 4.934], [2.561, 4.644, 6.264], [1.852, 0.686, 7.249], [1.027, 0.056, 4.675], [4.426, 6.96, 5.432], [2.149, 8.462, 3.305], [8.661, 5.543, 2.406], [7.222, 4.559, 0.139], [0.412, 5.571, 4.528], [8.451, 8.425, 0.82], [5.309, 9.71, 6.581], [8.38, 3.344, 4.502], [7.527, 5.773, 5.576], [3.085, 0.88, 9.897], [3.273, 3.893, 3.859], [9.996, 3.577, 2.374], [1.921, 5.018, 1.66], [5.643, 4.743, 4.072], [9.004, 1.389, 2.516]], "Si": [[5.893, 5.516, 0.1], [1.637, 9.814, 6.125]], "Ti": [[8.161, 2.286, 6.309], [8.803, 7.551, 2.44], [7.316, 1.723, 3.475], [4.925, 1.19, 6.097], [0.343, 5.235, 2.789], [7.634, 1.262, 9.163], [8.571, 4.15, 8.674], [3.472, 4.945, 8.036], [7.166, 9.023, 7.376], [1.393, 4.186, 10.155], [7.365, 5.113, 3.98], [4.144, 5.177, 5.095], [5.623, 2.927, 1.265], [0.69, 4.634, 6.117]]}}, "run_times": ["melt and quench on the learned potential PET-MAD-S 1.6 (with VASP's single points, to correct its pressure), 6 runs (98 to 103 atoms): 8,759 to 9,014 s each on 4 vCPUs (AMD EPYC).", "r²SCAN+rVV10 relaxation in VASP, 6 runs (98 to 103 atoms): 699 to 3,968 s each on 16 vCPUs (AMD EPYC, Intel Xeon).", "r²SCAN response to a field in VASP, 4 runs (98 atoms): 672 to 1,204 s each on 16 vCPUs (AMD EPYC, Intel Xeon).", "r²SCAN+rVV10 force constants in VASP, 4 runs (98 atoms): 483 to 634 s each on 16 vCPUs (AMD EPYC, Intel Xeon).", "r²SCAN+rVV10 elastic constants in VASP, 6 runs (98 to 103 atoms): 1,210 to 3,445 s each on 16 vCPUs (AMD EPYC).", "HSE06 levels in VASP, 4 runs (98 atoms): 116 to 221 s each on 16 vCPUs (AMD EPYC, Intel Xeon).", "r²SCAN optical spectrum in VASP, 4 runs (98 atoms): 561 to 776 s each on 16 vCPUs (AMD EPYC, Intel Xeon)."]}